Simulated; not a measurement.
{"formula": "MoO3", "space_group": "Pnma", "property": "the formation energy and the cohesive energy", "method": {"name": "the RPA on formation and cohesion, starting from the crystal as relaxed in r²SCAN+rVV10", "program": "VASP 6.6.1", "as_run": ["VASP calculated the energy by the RPA, with exact exchange, on r²SCAN's orbitals, for the structure that r²SCAN+rVV10 relaxed, and moved no atom."], "by_quantity": ["formation energy, cohesive energy: RPA"], "in_general": "Exact exchange plus correlation in the random-phase approximation (RPA), on r²SCAN's orbitals, for the relaxed crystal, its elements and most free atoms, without vibrations. It takes metals and magnets. In our tests it missed 41 measured formation enthalpies by 0.05 eV per atom on average, and r²SCAN by 0.07. Twelve light insulators' cohesive energies were 0.1 to 0.4 eV per atom below the measurements in Goldzak et al. (2022). VASP gives the exchange and correlation energies. In a second check, our DFT code repeats them for the crystal and most elements, but no free atom. Our own scripts combine and extrapolate runs with several cutoffs, k-meshes, boxes and frozen cores.", "caveats": ["In our tests the RPA bound most nonmagnetic oxides and fluorides too weakly, usually by under 0.1 eV per atom, and at worst by about 0.2.", "The error is judged from the changes with the k-mesh and from tests against a second program. The cohesive energy's error also has an allowance for the free atoms, which is largest, and partly a guess, for an open d shell. Both errors leave out the RPA's own error.", "The RPA's orbitals, r²SCAN's and not PBEsol's, were chosen here partly because they matched measured energies and volumes slightly better, in tests that may have included this crystal."]}, "notes": ["VASP calculated the energy by the RPA, with exact exchange, on r²SCAN's orbitals, for the structure that r²SCAN+rVV10 relaxed, and moved no atom.", "The error is judged from the changes with the k-mesh and from tests against a second program. The cohesive energy's error also has an allowance for the free atoms, which is largest, and partly a guess, for an open d shell. Both errors leave out the RPA's own error. Between two forms of one formula the elements cancel, which usually leaves an error of 0.01 to 0.025 eV per atom. The calculations went as far as 16 k-points for MoO₃."], "values": {"formation_energy_by_the_RPA_in_eV_per_atom": -1.88, "cohesive_energy_by_the_RPA_in_eV_per_atom": 5.31}, "structure": {"cell": {"a": 13.766, "b": 3.677, "c": 3.907}, "sites": [["Mo", "4c", 0.105, 0.25, 0.0779], ["O", "4c", 0.0889, 0.25, 0.5205], ["O", "4c", 0.2256, 0.25, 0.0345], ["O", "4c", 0.4338, 0.25, 0.4999]], "relaxed_in": "r²SCAN+rVV10", "starting_structure": "a measured one from the Crystallography Open Database"}, "notes_on_the_results": {"notes": ["Formation energy by the RPA: −1.88 ± 0.03 eV per atom, from bcc Mo (space group Im-3m) and O₂ molecules, whose energies were found beforehand. Solid Mo is as r²SCAN+rVV10 relaxed it.", "r²SCAN+rVV10 itself gives a formation energy of −2.070 eV per atom. In our tests the RPA bound most nonmagnetic oxides and fluorides too weakly, usually by under 0.1 eV per atom, and at worst by about 0.2.", "Cohesive energy by the RPA: 5.31 ± 0.06 eV per atom, from free atoms, without zero-point motion. For comparison, it gives 6.34 for bcc Mo and 2.46 for O₂ molecules, in eV per atom.", "r²SCAN+rVV10 itself gives a cohesive energy of 5.71 eV per atom. On the same structure as the RPA, exact exchange alone gives 1.7 eV per atom."], "on_the_method": {"uncertainty_of_the_calculation": {"formation energy": "0.03 eV per atom", "cohesive energy": "0.06 eV per atom"}}}, "run_times": {"this_calculation": ["Choice of k-meshes: 2 s on 4 vCPUs (AMD EPYC).", "VASP, r²SCAN ground state, 4 runs (16 atoms): from 34 s (9 k-points) to 6.1 min (432 k-points) on 16 vCPUs, summing to 8.5 min.", "VASP, RPA@r²SCAN total energy with its ground state (16 atoms, 6 k-points, 540 eV cutoff, all bands, 360 eV response cutoff): 2.5 h on 32 vCPUs (Intel Xeon).", "VASP, RPA@r²SCAN total energy at reduced cutoffs with its ground state, 2 runs (16 atoms, 400 eV cutoff, bands to 220 eV, 150 eV response cutoff): 9.2 min (6 k-points) and 10 min (9 k-points) on 16 vCPUs (AMD EPYC).", "VASP, RPA@r²SCAN total energy at reduced cutoffs with its ground state (16 atoms, 16 k-points, 400 eV cutoff, bands to 220 eV, 150 eV response cutoff): 15 min on 32 vCPUs (Intel Xeon).", "Together these used 94 vCPU-hours."]}}